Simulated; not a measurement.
{"formula": "Ni0.75Nb2.25P", "space_group": "I-4", "property": "random alloy", "of": {"alloy": "(Ni1-xNbx)3P", "x": 0.75}, "method": {"name": "r²SCAN on a special quasirandom cell of 64 atoms, at 0 K and without the entropy of mixing", "program": "The DFT code, and icet 4.0 for the arrangement", "known_error": "We have no test on such alloys, and in our tests on eight alloys of two metals, the mixing energy missed the measured or fitted one by 17 meV per atom on average, and by 48 in Cu–Au."}, "notes": ["Neither end member was found to have moments, and the cell was calculated without spin.", "Ni is spread evenly over 3 kinds of site, though real atoms may prefer one.", "The formation energy is relative to bcc Nb, ferromagnetic fcc Ni and black P (measured enthalpies usually start from red P or else from white P, which lies higher)."], "structure": {"cell": {"a": 9.848, "c": 5.008}, "sites": [[{"Ni": 0.25, "Nb": 0.75}, "8g", 0.0034, 0.1469, 0.2433], [{"Ni": 0.25, "Nb": 0.75}, "8g", 0.0913, 0.5942, 0.0123], [{"Ni": 0.25, "Nb": 0.75}, "8g", 0.1982, 0.7091, 0.5101], ["P", "8g", 0.0121, 0.2086, 0.7405]], "relaxed_in": "r²SCAN", "starting_structure": "one between the relaxed Ni3P and Nb3P, both begun in the structure of Ni3P, which is a measured one from the Crystallography Open Database"}, "values": {"mixing_energy_meV_per_atom": 47.9, "interaction_parameter_eV_per_shared_site": 0.341, "formation_energy_eV_per_atom": -0.586, "density_g_per_cm3": 7.78, "volume_Å3_per_atom": 15.16, "volume_above_vegards_law_percent": 2.2}, "ground_state": {"method": "r²SCAN", "program": "dft", "energy_above_hull_meV_per_atom": 201}, "notes_on_the_results": {"notes": ["Among measured and predicted phases the hull is of Nb2NiP (P2_1/m), Nb2P (Pmma) and Nb4NiP (P4/nbm), and lies 153 meV per atom below the end members in this structure, from which the mixing energy is taken.", "The mixing energy takes the end members on the cell's own k-points, and would be 47.9 meV per atom with them on their usual meshes. In our tests on small cells of metals, the k-points left errors of up to 4 meV per atom in the mixing energy.", "The structure is the supercell's average, in Ni3P's symmetry, and the atoms lie up to 0.64 Å from its sites. A learned potential took the relaxation's first steps, and DFT finished it."]}, "run_times": {"this_property": ["r²SCAN single point, 9 runs (16 atoms): from 16 s (192 k-points, light settings) to 3.5 min (648 k-points) on 4 vCPUs, summing to 10 min.", "r²SCAN single point, 2 runs (32 atoms, spin-polarised, light settings): 26 s (90 k-points) and 97 s (96 k-points) on 16 vCPUs.", "r²SCAN single point (32 atoms, 96 k-points, spin-polarised, light settings): 5 s on one H100 GPU.", "r²SCAN relaxation (16 atoms, 320 k-points, 5 steps): 30 s on 16 vCPUs (AMD EPYC).", "r²SCAN single point with band energies (16 atoms, 320 k-points, bands at 193 k-points): 19 s on 16 vCPUs (AMD EPYC).", "The learned potential PET-MAD, first guess at the structure, which DFT may not use (16 atoms): 13 s on 4 vCPUs (AMD EPYC).", "r²SCAN single point, 3 runs (16 atoms): from 14 s (160 k-points, light settings) to 21 s (24 k-points, spin-polarised) on 4 vCPUs (AMD EPYC), summing to 55 s.", "r²SCAN single point, 13 runs: from 12 s (16 atoms, 160 k-points, spin-polarised, light settings) to 4.3 min (64 atoms, 120 k-points) on 16 vCPUs (AMD EPYC), summing to 9.1 min.", "r²SCAN relaxation, 4 runs: from 9 s (16 atoms, 81 k-points, 4 steps) to 5.0 min (64 atoms, 48 k-points, 8 steps) on 16 vCPUs (AMD EPYC), summing to 5.7 min.", "r²SCAN single point with band energies (16 atoms, 160 k-points, bands at 166 k-points): 24 s on 16 vCPUs (AMD EPYC).", "The learned potential PET-MAD, relaxations of the shaken end members, with the choice of their supercell (64 atoms): 42 s on 4 vCPUs (AMD EPYC).", "icet and the learned potential PET-MAD, search for a special quasirandom structure, and its relaxation to start DFT from (64 atoms): 1.8 min on 4 vCPUs (AMD EPYC).", "r²SCAN relaxation, unconverged (64 atoms, 48 k-points, 6 steps): 7.2 min on 16 vCPUs (AMD EPYC).", "Together these used 7.6 vCPU-hours and 5 s of an H100.", "Its runs, timed or not, include those on its pure end members."]}}